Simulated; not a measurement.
{"formula": "SiC", "space_group": "P6_3mc", "property": "point defect", "of": {"defect": "Ti on Si's site", "site": ["Si", "2b", "1/3", "2/3", 0.8333]}, "method": {"name": "HSE06 supercell at one k-point, with the atoms relaxed from where r²SCAN left them after a search in PBEsol, and corrected for its size", "program": "VASP 6.6.1, with our DFT code for the band gap and the permittivities, and pydefect 0.10.1 for the correction", "known_error": "This sort of defect wasn't checked systematically, but donors' levels deeper than 0.1 eV were 0.3 eV from measured ones on average, and anion vacancies' 0.5 eV; those tests had no relaxation in the hybrid."}, "notes": ["Where Ti has a partly filled d or f shell, its levels are less sure, since its starting structures and spins are r²SCAN's, and a hybrid too can misplace such a shell.", "An electron that might trap itself beside it wasn't sought. Only the nearest neighbours are listed, so longer bonds may be left out. An element's sites are numbered in the order in which the structure lists them.", "The remaining notes are on the crystal's structure and ground state.", "The gap in r²SCAN is typically 20 to 30% too narrow, by our tests."], "caution": "Some of these results are doubtful; see the notes after them.", "structure": {"cell": {"a": 3.078, "c": 15.106}, "sites": [["Si", "2a", 0, 0, 0], ["Si", "2b", "1/3", "2/3", 0.1668], ["Si", "2b", "1/3", "2/3", 0.8333], ["C", "2a", 0, 0, 0.3746], ["C", "2b", "1/3", "2/3", 0.0418], ["C", "2b", "1/3", "2/3", 0.7083]], "relaxed_in": "r²SCAN", "starting_structure": "a measured one from the Crystallography Open Database"}, "values": {"host_band_gap_eV": 2.92, "stable_charges": [0], "transition_levels": []}, "ground_state": {"method": "r²SCAN", "program": "our DFT code", "energy_above_hull_meV_per_atom": 0, "magnetic_order": "none"}, "notes_on_the_results": {"notes": ["Charges from +2 to −2 were calculated, in a supercell of 108 atoms whose images lie 9.2 Å apart. There, at one mean-value k-point, away from Γ, VASP relaxed 59 defect structures with PBEsol, and then, with r²SCAN, the best at each charge that the defect held. A relaxation stops, often at its first step in the second functional, once it is predicted to gain under 4 meV more in the first or 8 meV in the second, and that gain is counted. One that runs out of steps may have up to 50 meV left. The size correction (after Kumagai and Oba) uses a static permittivity of 9.8 to 10.2 by axis. Each of three sites of Si had its own search through the charges. The numbers here are for the site Si3, on which the defect costs least in r²SCAN, to within 0.1 eV, in mid-gap.", "VASP then relaxed the perfect cell and three of the defect's structures in HSE06, on the same lattice. The perfect cell's atoms hardly moved. The valence-band top is the perfect cell's highest level, moved by r²SCAN's step from its k-point to the true top, and the gap of 2.9 eV is HSE06's by our DFT code.", "With r²SCAN, VASP also ran the states that are stable or nearly so in a larger supercell, of 228 atoms whose images lie 13.4 Å apart, but at a charge of −1, a carrier that was held in the first cell didn't stay localised there. So they all keep the first cell's energies, of which that state's is less sure than usual.", "The defect is neutral at every Fermi level, with no level found in the gap. No positive state was found to be stable in the gap. No negative state was found to be stable in the gap (though the crossing (0/−1) lies only 0.25 eV inside the conduction band).", "Counting from the valence-band top, the study from r²SCAN's energies, in the same gap, has no level in the gap.", "At a charge of 0, it has 4 C at 1.98 to 2.02 Å, where Si had 4 C at 1.89 Å.", "The defect's own relaxation in HSE06 gained 0.00 eV at 0, 0.01 eV at −1 and 0.01 eV at −2.", "The levels on the other sites are only for information, and are from r²SCAN's energies, counted from HSE06's valence-band top. On Si2 it costs 0.09 eV more in mid-gap, and has no level in the gap. On Si1 it costs 0.09 eV more in mid-gap, and has no level in the gap.", "HSE06 often makes so wide a gap too narrow, by a few tenths of an eV or, in the widest, by over 2 eV, so levels may lie further from one edge or both than is given, and one just inside the true gap may be missed.", "The remaining notes are on the crystal's structure and ground state.", "One structure of this formula that might lie lower, SiC (a second form in space group R3m, with 98 atoms in its primitive cell), went uncalculated, so the energy above the hull may be too low."]}, "run_times": {"this_property": ["Our DFT code, r²SCAN single point (12 atoms, 128 k-points): 3 s on 4 vCPUs (AMD EPYC).", "Our DFT code, HSE06 single point (12 atoms, 128 k-points): 12 s on 16 vCPUs (AMD EPYC).", "Our DFT code, r²SCAN single point with band energies (12 atoms, 200 k-points, bands at 4 k-points): 6 s on 4 vCPUs (AMD EPYC).", "Our DFT code, r²SCAN DFPT Γ-point phonons, permittivity and Born charges with their ground state (12 atoms, 128 k-points, 128-point k-mesh for the density and further k-points of its own for the field's response): 23 s on 16 vCPUs (AMD EPYC).", "pydefect, finite-size charge corrections, 73 runs: 1 to 12 s each on 4 vCPUs, summing to 4.8 min.", "Its runs, timed or not, include those on the perfect crystal, and the semilocal search for the defect's structures."]}}